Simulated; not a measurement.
{"formula": "Cd2(SO4)(OH)2", "space_group": "C2/c", "property": "dielectric response", "method": {"name": "r²SCAN perturbation theory, at 0 K", "program": "dft"}, "notes": ["Harmonic stretches of bonds to H lie several per cent above the real ones.", "Any group that turns in the real crystal, and would add to the static permittivity, is held here in one orientation.", "The indices and the reflectance, at normal incidence, hold well below the gap and above the vibrations, and the polarisability is by Clausius and Mossotti's relation. A single permittivity is a mean over directions, and the single index and the reflectance follow from the mean electronic permittivity. The principal indices are listed lowest first, and the birefringence is their spread.", "Tensors have x along a and y in the plane of a and b, and a Born tensor is that of the atom at its site's listed position, with a row for each direction of the field. An element's sites are numbered in the structure's order.", "The listed frequencies are harmonic, at Γ and transverse, with each degenerate set given once. Stability away from Γ wasn't calculated.", "The remaining notes are on the crystal's structure and ground state.", "The gap in r²SCAN is typically 20 to 30% too narrow, by our tests."], "values": {"static_permittivity": 7.66, "electronic_permittivity": 2.89, "ionic_permittivity": 4.77, "refractive_index": 1.7, "principal_refractive_indices": [1.682, 1.705, 1.718], "birefringence": 0.036, "reflectance_below_the_gap": 0.067, "electronic_polarisability_Å3_per_formula_unit": 12.0, "static_permittivity_tensor": [[7.11, 0, -0.33], [0, 8.07, 0], [-0.33, 0, 7.81]], "electronic_permittivity_tensor": [[2.83, 0, -0.01], [0, 2.95, 0], [-0.01, 0, 2.9]], "born_charges_e": [{"site": "Cd", "mean": 2.4, "tensor": [[2.34, -0.14, -0.03], [-0.06, 2.49, -0.08], [-0.06, -0.25, 2.37]]}, {"site": "H", "mean": 0.46, "tensor": [[0.37, 0, 0.14], [-0.06, 0.33, -0.15], [0.22, -0.12, 0.67]]}, {"site": "S", "mean": 3.71, "tensor": [[3.86, 0, 0.07], [0, 3.67, 0], [0.14, 0, 3.59]]}, {"site": "O1", "mean": -1.58, "tensor": [[-1.82, 0.62, 0.31], [0.63, -1.47, -0.45], [0.31, -0.46, -1.46]]}, {"site": "O2", "mean": -1.66, "tensor": [[-1.68, -0.71, -0.54], [-0.64, -1.51, -0.43], [-0.53, -0.48, -1.79]]}, {"site": "O3", "mean": -1.47, "tensor": [[-1.14, 0.09, 0.09], [0.11, -1.68, -0.04], [-0.02, 0.04, -1.58]]}], "infrared_active_frequencies_cm-1": [73, 90, 98, 116, 130, 133, 165, 204, 223, 306, 310, 344, 353, 405, 419, 423, 494, 587, 598, 610, 698, 798, 893, 924, 980, 1070, 1088, 1123, 3653, 3653], "permittivity_that_each_adds": [0.03, 0.69, 1.12, 0.04, 0.0, 0.33, 0.71, 0.61, 0.14, 0.13, 0.0, 0.0, 0.06, 0.01, 0.14, 0.06, 0.0, 0.04, 0.07, 0.1, 0.1, 0.03, 0.0, 0.06, 0.0, 0.12, 0.07, 0.08, 0.01, 0.0], "other_optical_frequencies_cm-1": [62, 62, 70, 89, 102, 105, 114, 123, 145, 170, 219, 226, 274, 314, 327, 359, 418, 434, 454, 481, 595, 602, 615, 705, 770, 905, 934, 981, 1049, 1092, 1136, 3654, 3654], "highest_polar_longitudinal_frequency_cm-1": 3674}, "structure": {"cell": {"a": 11.602, "b": 7.753, "c": 6.485, "beta": 116.74}, "sites": [["Cd", "8f", 0.2487, 0.0974, 0.1866], ["H", "8f", 0.0904, 0.1398, 0.6931], ["S", "4e", 0, 0.3132, 0.25], ["O", "8f", 0.0417, 0.2056, 0.108], ["O", "8f", 0.1093, 0.4248, 0.4058], ["O", "8f", 0.1816, 0.1335, 0.7995]], "relaxed_in": "r²SCAN", "starting_structure": "a calculated one from the Materials Project"}, "ground_state": {"method": "r²SCAN", "program": "dft", "energy_above_hull_meV_per_atom": 0, "magnetic_order": "none"}, "notes_on_the_results": {"notes": ["Of the 4.77 that the ions add to the mean permittivity, 1.12 comes from the vibration at 98 cm⁻¹ (kinetic energy 57% O, 28% Cd and 16% S), 0.71 from that at 165 cm⁻¹ (63% O, 21% Cd and 16% S) and 0.69 from that at 90 cm⁻¹ (75% O, 14% Cd and 11% S). The polar vibrations' mean frequency, weighted by what each adds and taken over inverse squares, is 132 cm⁻¹.", "The lowest optical vibration's kinetic energy is 80% Cd and 14% O, and the highest one's 94% H.", "The structure's symmetry forbids piezoelectricity."], "on_the_method": {"known_error": "In our tests against measurements, in r²SCAN, electronic permittivities of main-group and closed-shell compounds were typically 4% too high (65 crystals), and static ones under 20 were 4% off (85, mostly measured at room temperature), but no tested crystal was molecular or hydrogen-bonded."}}, "run_times": {"this_property": ["r²SCAN DFPT Γ-point phonons, permittivity and Born charges with their ground state (22 atoms, 36 k-points, further k-points of its own for the field's response): 46 s on 16 vCPUs (AMD EPYC)."]}}